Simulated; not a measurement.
{"formula": "Ba2InOsO6", "space_group": "Fm-3m", "property": "lattice thermal conductivity", "of": {"temperature_K": 600}, "method": {"name": "the phonons' Boltzmann equation with three-phonon, four-phonon and isotope scattering but none by spins, and wave-like tunnelling between branches, on forces from r²SCAN", "program": "The DFT code, phono3py 4.13 and FourPhonon 1.3, with our own scripts for the force constants", "known_error": "In our test of r²SCAN near 300 K on 7 crystals with such strongly damped phonons, it was typically a factor of 1.4 from the measured value, and mostly too low. None of those was a metal or a magnet, or held hydrogen."}, "notes": ["The crystal is taken as perfectly ordered, and any mixing of its elements on one kind of site, as in a solid solution, would usually lower the conductivity, and greatly if their masses differ widely.", "The conductivity is a mean over directions, for the perfect lattice as it is at 0 K, whether or not that survives to this temperature.", "The force constants were fitted to the forces in 26 randomly displaced supercells, with Born charges found by perturbation theory with PBEsol+U, on the crystal as relaxed in that, with a U of 2.5 eV on Os.", "The strongest bonds set the cubic forces' share, which says little of a loosely held atom.", "The carriers' medians are weighted by the heat that each mode carries, and that of the free path needn't be the product of the other two. These medians follow whichever modes still carry the heat, so more scattering can raise them.", "Branches are counted from the lowest at each wavevector.", "The phonons' mesh has 729 wavevectors, and a listed mode's share of the heat is that of all its equivalent wavevectors together. The modes nearest Γ also stand for the longer waves that the mesh misses, so their shares, and those of the lowest frequencies, depend on the mesh. The four-phonon rates are sampled at random, so the lifetime and share of a mode that is scattered mostly that way can be far off.", "Tunnelling between branches is in the conductivity, and is left out of the shares of the heat and of the medians.", "The heat capacity and the diffusivity too are the vibrations' alone.", "Wavevectors q are in the reciprocal axes of the conventional cell.", "The values leave out spin–orbit coupling.", "The remaining notes are on the crystal's structure and ground state.", "The magnetic orders were compared without spin–orbit coupling, which is strong on Os, and can change which is lowest.", "r²SCAN can choose the wrong magnetic order, or give one to a crystal that really has none."], "caution": "Some of these results are doubtful; see the notes after them.", "structure": {"cell": {"a": 8.237}, "sites": [["Ba", "8c", 0.25, 0.25, 0.25], ["In", "4a", 0, 0, 0], ["Os", "4b", 0.5, 0.5, 0.5], ["O", "24e", 0.2608, 0, 0]], "relaxed_in": "r²SCAN", "starting_structure": "a calculated one from the Materials Cloud three-dimensional crystals database, as copied in the data set Massive Atomic Diversity"}, "values": {"conductivity_W_per_m_K": 2.9, "isotopically_pure_conductivity_W_per_m_K": 2.9, "conductivity_in_100_nm_grains_W_per_m_K": 2.5, "frequency_below_which_heat_is_carried_in_100_nm_grains_cm-1": {"50%": 82, "90%": 268}, "percent_of_heat_by_the_lowest_three_branches_in_100_nm_grains": 57, "lattice_thermal_diffusivity_mm2_per_s": 1.0, "isochoric_heat_capacity_MJ_per_m3_K": 2.81, "heat_carriers": {"median_free_path_nm": 7.9, "median_speed_km_per_s": 2.9, "median_lifetime_ps": 3.5, "percent_of_heat_capacity_that_carries_half_the_heat": 1.5}, "frequency_below_which_heat_is_carried_cm-1": {"50%": 77, "90%": 216}, "percent_of_heat_by_frequency_cm-1": {"0 to 100": 64, "100 to 200": 25, "200 to 300": 3, "300 to 400": 2, "400 to 500": 0, "500 to 600": 5, "over 600": 1}, "percent_of_heat_by_branch": {"1": 19, "2": 18, "3": 26, "4": 2, "5": 1, "6": 1, "7 to 30": 34}, "modes_that_carry_the_most_heat": [{"branch": 3, "at": "q = (1/9, 1/9, 1/9)", "equivalent_wavevectors": 8, "frequency_cm-1": 44, "speed_km_per_s": 5.6, "lifetime_ps": 12, "percent_of_heat": 8.8}, {"branch": 3, "at": "q = (1/3, 1/9, 1/9)", "equivalent_wavevectors": 24, "frequency_cm-1": 82, "speed_km_per_s": 4.7, "lifetime_ps": 4.7, "percent_of_heat": 5.3}, {"branch": 3, "at": "q = (2/9, 2/9, 0)", "equivalent_wavevectors": 12, "frequency_cm-1": 71, "speed_km_per_s": 5.1, "lifetime_ps": 5.9, "percent_of_heat": 4.3}, {"branch": 3, "at": "q = (2/9, 0, 0)", "equivalent_wavevectors": 6, "frequency_cm-1": 52, "speed_km_per_s": 5.5, "lifetime_ps": 8.3, "percent_of_heat": 4.2}, {"branch": 1, "at": "q = (1/9, 1/9, 1/9)", "equivalent_wavevectors": 8, "frequency_cm-1": 26, "speed_km_per_s": 3.2, "lifetime_ps": 11, "percent_of_heat": 2.9}, {"branch": 2, "at": "q = (1/9, 1/9, 1/9)", "equivalent_wavevectors": 8, "frequency_cm-1": 26, "speed_km_per_s": 3.2, "lifetime_ps": 11, "percent_of_heat": 2.9}, {"branch": 1, "at": "q = (1/3, 1/9, 1/9)", "equivalent_wavevectors": 24, "frequency_cm-1": 46, "speed_km_per_s": 2.9, "lifetime_ps": 5.5, "percent_of_heat": 2.4}, {"branch": 2, "at": "q = (1/3, 1/9, 1/9)", "equivalent_wavevectors": 24, "frequency_cm-1": 47, "speed_km_per_s": 2.9, "lifetime_ps": 5.5, "percent_of_heat": 2.4}], "heat_capacity_weighted_anharmonic_linewidth_percent_of_frequency": 5.9, "that_linewidth_without_four_phonon_scattering_percent": 3.8, "cubic_forces_at_classical_thermal_displacements_percent_of_harmonic": 25, "four_phonon_percent_of_heat_carrying_phonons_scattering": 25, "tunnelling_percent_of_conductivity": 16}, "ground_state": {"method": "r²SCAN", "program": "dft", "energy_above_hull_meV_per_atom": 0, "magnetic_order": "antiferromagnetic"}, "notes_on_the_results": {"notes": ["The forces are those of the antiferromagnetic state that was calculated, at 0 K. Its spins then have less symmetry than the crystal, so the fit averages the force constants over their domains, and misses the harmonic forces by 1.4%. Heat that the spins carry is left out, and so is their scattering of phonons. That scattering would lower the lattice's part, above all where the spins are disordered. In our test at 300 K, MnF₂, MnO and MnTe, and NiO and Fe₂O₃ with a U, came out at 0.7 to 1.4 times their measured conductivities, but Cr₂O₃ at 3.4 times.", "The conductivity would be 44% higher without four-phonon scattering, and 1% lower in the relaxation-time approximation.", "Our own correction for the longest sound waves, which phono3py's mesh samples poorly, gives 10% of the conductivity.", "The grains' walls are taken to scatter every phonon. The conductivity in grains includes 0.48 W/(m K) of tunnelling, which was calculated again with the walls' scattering added to the modes' widths.", "Tunnelling isn't calculated again for the mean values without four-phonon scattering and with one isotope of each element, but is held at 0.48 W/(m K).", "By the fitted force constants, the lowest optical mode at Γ is 74 cm⁻¹, with 100% of its kinetic energy on O; and the lowest mode of the waves that double the cell, at X, is 89 cm⁻¹, moving the atoms mostly along the wavevector, with 100% of its kinetic energy on Ba. A mode can be low because its atoms are heavy, so these shares needn't show which atom is held most loosely.", "At 600 K its phonons are strongly damped. Heat then also shifts their frequencies, which is left out, and can change the value by a third or more.", "A separate calculation of its harmonic spectrum, by frozen waves, found no imaginary mode at its own wavevectors.", "The remaining notes are on the crystal's structure and ground state.", "Without a U, the gap in r²SCAN of a compound with moments on an open d shell can be several times too narrow."]}, "run_times": {"this_property": ["Drawing of randomly displaced supercells: 1 s on 4 vCPUs (AMD EPYC).", "r²SCAN single point, 4 runs (2×2×2 k-mesh, spin-polarised): from 24 s (60 atoms) to 70 s (100 atoms) on 16 vCPUs (AMD EPYC), summing to 2.9 min.", "r²SCAN single point, 26 runs (spin-polarised): from 21 s (80 atoms, 6 k-points) to 80 s (100 atoms, 12 k-points) on 16 vCPUs (AMD EPYC), summing to 17 min.", "PBEsol+U single point, 2 runs (20 atoms, spin-polarised): 11 s (36 k-points) and 18 s (150 k-points) on 4 vCPUs (AMD EPYC).", "PBEsol+U relaxation (20 atoms, 36 k-points, spin-polarised, 5 steps): 20 s on 4 vCPUs (AMD EPYC).", "PBEsol+U single point with band energies, 2 runs (20 atoms, 150 k-points, spin-polarised): 13 s (bands at 38 k-points) and 23 s (bands at 66 k-points) on 16 vCPUs (AMD EPYC).", "PBEsol+U single point with band energies (20 atoms, 150 k-points, bands at 12 k-points, spin-polarised): 29 s on 4 vCPUs (AMD EPYC).", "PBEsol+U DFPT permittivity and Born charges with their ground state (20 atoms, 96 k-points, 384-point k-mesh for the field's response in a reduced basis, spin-polarised): 3.3 min on 16 vCPUs (AMD EPYC).", "phono3py and FourPhonon, phonon Boltzmann transport with three-phonon scattering and randomly sampled four-phonon processes, after a fit of force constants to given forces (10 atoms, 729 three-phonon q-points): 48 s on 16 vCPUs (AMD EPYC).", "Together these used 6.6 vCPU-hours."]}}